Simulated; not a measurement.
{"formula": "ScAlSi", "space_group": "Pnma", "property": "orbital make-up of the electronic states", "method": {"name": "r²SCAN, with Löwdin's projections of the states", "program": "our DFT code", "known_error": "In our tests on 61 crystals, our DFT code and VASP agreed within 0.05 eV on a centre and 1 point on a share nine times in ten, but another choice of orbitals often changes a share by 10 to 60% of itself, and typically moves a centre by 0.1 eV, or by 0.3 for an early metal's d and 0.7 for a metal's p."}, "notes": ["Our DFT code projects the states on free atoms' orbitals, made orthogonal by Löwdin's method, and our own script averages over energy, so counts and shares are approximate.", "A shell's centre is the mean energy of the middle 80% of its filled states, over all its element's atoms, and its marks are the means around their 10% and 90% points. Its count includes its share of the bonds, so a formally empty shell has one too.", "Energies are from the Fermi level, and states are counted down to −17 eV. A shell may have gaps between its marks, so its centre is a mean and needn't be a level. Weight in a distant band can pull a mark far out, and the centre too.", "Densities of states are of both spins, and are converged to about 5%, except beside narrow peaks and in dips. Those at the Fermi level are averaged over about 0.1 eV, so beside a steep edge they take in its tail.", "The rest of the states lies in shells that aren't named, such as most elements' outer s, or in no orbital, as between the atoms. Most metals' empty p shells aren't projected on, so their neighbours' counts and shares take in part of that weight.", "The d shell of Sc is wide enough to take in part of the neighbours' states, so its weight in the filled states and at the Fermi level can be too high."], "caution": "The crystal's structure or ground state is in some doubt; see the notes after the results.", "structure": {"cell": {"a": 6.529, "b": 3.902, "c": 8.014}, "sites": [["Sc", "4c", 0.0228, 0.25, 0.1728], ["Al", "4c", 0.159, 0.25, 0.571], ["Si", "4c", 0.2716, 0.25, 0.8764]], "relaxed_in": "r²SCAN", "starting_structure": "a calculated one from the Alexandria database"}, "values": {"filled_shells": {"Sc 3d": {"electrons_per_atom": 2.1, "centre_eV": -2.13, "lower_mark_eV": -6.3, "upper_mark_eV": -0.4}, "Al 3p": {"electrons_per_atom": 2.2, "centre_eV": -4.68, "lower_mark_eV": -9.7, "upper_mark_eV": -1.1}, "Si 3p": {"electrons_per_atom": 3.1, "centre_eV": -3.93, "lower_mark_eV": -6.8, "upper_mark_eV": -1.8}}, "states_at_the_fermi_level_per_eV_per_atom": 0.3, "mean_states_per_eV_per_atom_in_ranges_from_the_fermi_level": {"−1.5 to 0 eV": 0.37, "−0.3 to 0 eV": 0.21, "0 to 0.3 eV": 0.6, "0 to 1.5 eV": 0.55}, "shares_at_the_fermi_level_percent": {"Sc 3d": 53, "Al 3p": 16, "Si 3p": 14, "the rest": 17}, "states_at_the_fermi_level_per_eV_per_atom_of_its_element": {"Sc 3d": 0.48, "Al 3p": 0.14, "Si 3p": 0.13}}, "ground_state": {"method": "r²SCAN", "program": "our DFT code", "energy_above_hull_meV_per_atom": 32, "magnetic_order": "none"}, "notes_on_the_results": {"notes": ["Within 1.5 eV of the Fermi level the density of states, per eV and atom and averaged over about 0.1 eV, is highest (0.70) at +0.25 eV. It stays above half of that from +0.03 to +1.08 eV. Within 1.5 eV of the Fermi level it is lowest (0.20) at −0.10 eV.", "The remaining notes are on the crystal's structure and ground state.", "Another structure of this formula, one built by analogy with a form of ScAlGe, in space group Cmcm, lies 21 meV per atom below the crystal."]}, "run_times": {"this_property": ["Our DFT code, r²SCAN single point with density of states (12 atoms, 270 k-points, 1,360-point k-mesh for the density of states): 25 s on 16 vCPUs (AMD EPYC)."]}}